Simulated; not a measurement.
{"formula": "Ca2Ru2O7", "space_group": "Fd-3m", "property": "band gap", "method": {"name": "HSE06, without phonons or spin–orbit coupling", "program": "dft", "known_error": "In our one test on a magnet of a 4d or 5d metal HSE06's gap was about 2 eV wider than the measured one, and in 44 magnetic insulators of 3d metals it missed by 0.7 eV on average."}, "notes": ["Whether the gap is direct is judged in the zone of the magnetic cell, which is twice as large as the crystal's primitive cell and folds its bands.", "The remaining notes are on the crystal's structure and ground state.", "A real form can lie above another if it is made at high pressure or temperature. DFT can also misrank two forms, as r²SCAN puts rutile above anatase, and hcp Co above bcc.", "r²SCAN can choose the wrong magnetic order, or give one to a crystal that really has none."], "caution": "Some of these results are doubtful; see the notes after them.", "structure": {"origin_choice": 2, "cell": {"a": 10.196}, "sites": [["Ca", "16c", 0, 0, 0], ["Ru", "16d", 0.5, 0.5, 0.5], ["O", "8a", 0.125, 0.125, 0.125], ["O", "48f", 0.4311, 0.125, 0.125]], "relaxed_in": "r²SCAN", "starting_structure": "a calculated one from the Materials Project"}, "values": {"band_gap_eV": 0.84, "gap_type": "indirect, but nearly direct", "least_direct_gap_eV": 0.85}, "ground_state": {"method": "r²SCAN", "program": "dft", "energy_above_hull_meV_per_atom": 9, "band_gap_eV": 0.15, "magnetic_order": "antiferromagnetic"}, "notes_on_the_results": {"notes": ["HSE06 can hold up moments and open a false gap in a compound of a 4d or 5d metal that is really a metal, as many ruthenates and molybdates are.", "The remaining notes are on the crystal's structure and ground state.", "The crystal lies 9 meV per atom above another structure of this formula, one built by analogy with a form of Ca₂Os₂O₇, in space group Ima2.", "In its magnetic order, a distortion shifts atoms by up to 0.05 Å, which is averaged out in the structure that is given.", "The ground state leaves out spin–orbit coupling, which is strong on Ru, and can change or remove the moments, and with them the order and any gap."]}, "run_times": {"this_property": ["HSE06 single point with band energies, 4 runs (44 atoms, 18 k-points, spin-polarised): from 6.4 min (bands at 3 k-points) to 13 min (bands at 8 k-points) on 32 vCPUs (AMD EPYC), summing to 38 min.", "PBEsol+U single point, 6 runs (44 atoms, 4 k-points, spin-polarised): 17 to 28 s each on 4 vCPUs (AMD EPYC), summing to 2.2 min.", "PBEsol+U search for the lowest filling of the orbitals (44 atoms, 4 k-points, spin-polarised, light settings): 27 s on 4 vCPUs (AMD EPYC).", "Together these used 20 vCPU-hours."]}}